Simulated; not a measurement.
{"material": "amorphous Si₄₂Nb₃₂Ge₂₆ oxide", "nominal_atomic_percent": {"Ge": 8.23, "Nb": 10.13, "O": 68.35, "Si": 13.29}, "how_its_cells_were_made": "The learned potential PET-MAD-S 1.6 cooled 6 melts of about 98 atoms (starting temperature 3900 to 4300 K) at 85 to 94 K/ps, with its pressure corrected to DFT's, to 45% of their starting temperature, and then to 300 K in a few ps. VASP, in r²SCAN+rVV10 without spin, then relaxed each glass's atoms and volume at 0 K. Springs kept the hot anions from pairing. So fast a quench leaves more disorder than a real glass has, and the composition may really crystallise or unmix.", "cell": "Number 2 of 6. One cell's values scatter about the glass's.", "atoms_in_the_cell": {"Ge": 8, "Nb": 10, "O": 67, "Si": 13}, "structure": {"method": "A learned potential's quench, last relaxed in r²SCAN+rVV10 by our DFT code.", "cubic_cell_side_angstrom": 11.584, "positions_angstrom": {"Ge": [[8.02, 2.77, 1.72], [2.56, 0.03, 7.21], [3.05, 0.63, 4.21], [11.17, 6.13, 0.82], [9.28, 6.21, 10.04], [5.24, 7.94, 4.17], [2.0, 7.66, 5.15], [6.32, 5.0, 4.38]], "Nb": [[9.36, 9.62, 10.05], [7.17, 2.28, 10.09], [1.41, 8.55, 1.96], [9.76, 4.85, 3.65], [4.26, 7.54, 0.91], [11.57, 9.45, 7.01], [5.22, 1.71, 6.64], [2.19, 5.09, 10.27], [0.56, 11.02, 10.08], [2.57, 11.36, 1.58]], "O": [[1.73, 8.78, 6.42], [9.59, 5.86, 0.15], [11.01, 5.74, 2.51], [1.59, 3.73, 6.52], [5.9, 10.51, 9.35], [5.03, 8.56, 11.05], [9.47, 3.33, 6.95], [7.78, 11.03, 4.36], [9.94, 5.03, 8.97], [5.83, 4.08, 5.79], [8.1, 6.81, 7.19], [6.8, 3.93, 10.05], [3.66, 5.37, 6.67], [0.7, 5.18, 11.43], [5.88, 5.61, 7.97], [4.33, 0.16, 7.28], [11.49, 1.76, 6.31], [0.97, 10.37, 2.12], [7.63, 9.07, 10.71], [1.06, 8.06, 3.73], [4.72, 3.17, 7.76], [8.43, 11.0, 9.05], [3.2, 1.15, 0.42], [4.02, 1.79, 5.16], [1.99, 1.13, 2.91], [10.74, 3.72, 4.73], [1.57, 10.6, 8.23], [6.7, 1.49, 5.52], [0.33, 1.11, 10.16], [4.49, 3.29, 1.09], [5.32, 7.98, 2.43], [3.15, 9.35, 1.43], [1.77, 5.49, 8.46], [10.96, 10.55, 5.88], [7.95, 1.87, 0.24], [6.2, 8.11, 8.63], [5.3, 1.8, 10.59], [3.64, 7.53, 4.64], [6.99, 4.15, 1.43], [0.11, 7.81, 0.79], [10.83, 10.01, 8.75], [2.21, 11.37, 5.51], [11.56, 3.13, 8.53], [10.45, 7.92, 6.75], [7.6, 6.34, 9.78], [9.95, 7.8, 9.76], [1.83, 10.63, 11.33], [7.9, 4.43, 4.02], [3.89, 11.14, 3.08], [7.05, 10.53, 6.87], [2.1, 1.6, 7.83], [5.8, 9.39, 4.92], [5.12, 4.71, 3.17], [9.24, 1.57, 4.91], [9.47, 6.35, 4.87], [10.49, 10.42, 11.22], [2.63, 6.99, 1.67], [3.19, 6.45, 10.75], [6.64, 1.2, 8.23], [5.14, 5.87, 0.81], [1.37, 6.17, 5.79], [9.01, 2.49, 9.35], [3.1, 3.45, 10.52], [7.42, 1.68, 2.96], [6.3, 6.69, 4.8], [8.33, 8.71, 5.39], [9.51, 3.53, 2.22]], "Si": [[2.07, 5.21, 6.87], [9.95, 3.46, 8.52], [5.02, 4.63, 7.09], [4.05, 2.39, 11.4], [5.44, 4.48, 1.58], [7.26, 9.9, 5.4], [0.89, 2.53, 7.34], [7.8, 1.06, 4.39], [10.19, 2.54, 5.74], [6.15, 9.03, 9.99], [6.96, 6.72, 8.34], [9.07, 7.42, 6.03], [6.98, 11.19, 8.34]]}}, "density": {"method": "The volume that VASP's r²SCAN+rVV10 gave after the learned potential's quench.", "known_error": "It was 4% from the measured density (root mean square) in 45 oxide glasses and dense films.", "g_per_cm3": 3.15}, "thermal_conductivity": {"method": "Calculated by the harmonic theory of Allen and Feldman, in r²SCAN+rVV10 without spin, by our plane-wave PAW DFT code. That relaxed the cell's atoms again at its volume, to 0.003 eV/Å, and found its force constants by perturbation theory, at 500 eV and Γ. They were interpolated to 4×4×4 wavevectors, with the long-ranged forces of the Born charges. A mode's diffusivity sums its couplings to the others by the heat flux, and we gave that sum's delta function a Gaussian's standard deviation of 1.3 meV, which is four spacings of the lower half of the modes. The modes have Bose–Einstein statistics, and the structure is frozen at every temperature. Anharmonicity, the long free paths of sound waves, any electrons' heat and a film's interfaces are left out.", "known_error": "It usually reads low, and it failed its check on films. For about 55 bulk oxide glasses at room temperature, it gave a median 0.8 of the measured value, and 0.65 to 1.1 for eight in ten. About a quarter of those were measured as diffusivities, which we multiplied by our own heat capacities. For 19 oxide and nitride films the median was 0.8 too, but that range was 0.5 to 1.6, and it predicted the changes between one laboratory's films no better than assuming none. In–Zn and In–Ga–Zn oxides read 0.45 to 0.75, and no oxide of Hf or Zr could be checked. Other temperatures are nearly unchecked, and the cold values can be much lower still, as Si₃N₄'s was at 100 K.", "at_300_k_w_per_m_k": 0.643, "along_x_y_and_z_at_300_k_w_per_m_k": [0.594, 0.662, 0.674], "by_temperature_w_per_m_k": {"100 K": 0.384, "150 K": 0.491, "200 K": 0.559, "250 K": 0.607, "300 K": 0.643, "400 K": 0.693, "500 K": 0.724, "600 K": 0.744}}, "dielectric_response": {"method": "Perturbation theory in r²SCAN+rVV10 by our DFT code, on a shifted 2×2×2 mesh, with the ions' part from the harmonic modes at Γ. One soft mode can dominate that part in a cell.", "known_error": "These weren't themselves checked against measurements. In 356 oxide cells both constants were a median 2% above those of a method in VASP, whose static constant erred by about 25% against measured oxides. That one was 1.6 to 1.8 times too high for five of nine films with much La or Zr, and only 0.4 to 0.6 of the four highest measured constants, those of Nb₂O₅, SrTa₂O₆, LaLuO₃ and a bismuth borate.", "electronic_dielectric_constant": 2.78, "static_dielectric_constant": 6.57, "mean_born_charges_e": {"Ge": 3.48, "Nb": 4.79, "O": -1.82, "Si": 3.57}}, "run_times": ["r²SCAN+rVV10 relaxation, perturbation theory with a field and Allen–Feldman sums in our DFT code (98 atoms): 571 s on 16 vCPUs (AMD EPYC)."]}